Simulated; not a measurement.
{"formula": "(BBrCl2)(BBr3)", "space_group": "Pm", "property": "orbital make-up of the electronic states", "method": {"name": "r²SCAN+rVV10, with Löwdin's projections of the states", "program": "our DFT code", "known_error": "In our tests on 61 crystals, our DFT code and VASP agreed within 0.05 eV on a centre and 1 point on a share nine times in ten, but another choice of orbitals often changes a share by 10 to 60% of itself, and typically moves a centre by 0.1 eV, or by 0.3 for an early metal's d and 0.7 for a metal's p."}, "notes": ["Our DFT code projects the states on free atoms' orbitals, made orthogonal by Löwdin's method, and our own script averages over energy, so counts and shares are approximate.", "A shell's centre is the mean energy of the middle 80% of its filled states, over all its element's atoms, and its marks are the means around their 10% and 90% points. Its count includes its share of the bonds, so a formally empty shell has one too.", "Energies are from the valence-band top, and states are counted down to −17 eV. A shell may have gaps between its marks, so its centre is a mean and needn't be a level. Weight in a distant band can pull a mark far out, and the centre too.", "The shares of the highest filled and the lowest empty state are means over any states that are degenerate with them. Those within 0.3 eV can differ, since a flatter band nearby can outweigh that state.", "The rest of the states lies in shells that aren't named, such as most elements' outer s, or in no orbital, as between the atoms.", "These states are calculated without spin–orbit coupling, which would split Br 4p.", "The remaining notes are on the crystal's structure and ground state.", "In a crystal of molecules, the gap in r²SCAN+rVV10 was typically 35 to 45% narrower than by G₀W₀ in our tests."], "structure": {"cell": {"a": 6.291, "b": 6.605, "c": 6.312, "beta": 119.88}, "sites": [["B", "1a", 0, 0, 0], ["B", "1b", 0.3343, 0.5, 0.6717], ["Br", "1a", -0.015, 0, 0.6922], ["Br", "1a", 0.3087, 0, 0.2922], ["Br", "1a", 0.7057, 0, 0.0147], ["Br", "1b", 0.0219, 0.5, 0.3816], ["Cl", "1b", 0.3516, 0.5, 0.9556], ["Cl", "1b", 0.5998, 0.5, 0.651]], "relaxed_in": "r²SCAN+rVV10", "starting_structure": "a calculated one from the Open Quantum Materials Database"}, "values": {"filled_shells": {"B 2p": {"electrons_per_atom": 2.1, "centre_eV": null, "lower_mark_eV": null, "upper_mark_eV": -2.5}, "Br 4p": {"electrons_per_atom": 5.1, "centre_eV": -1.79, "lower_mark_eV": -4.8, "upper_mark_eV": -0.4}, "Cl 3p": {"electrons_per_atom": 5.2, "centre_eV": -2.69, "lower_mark_eV": -5.7, "upper_mark_eV": -1.1}}, "shares_within_0.3_eV_of_the_valence_band_top_percent": {"Br 4p": 99}, "shares_within_0.3_eV_of_the_conduction_band_bottom_percent": {"B 2p": 64, "Br 4p": 26, "Cl 3p": 3, "the rest": 7}, "shares_of_the_highest_filled_state_percent": {"Br 4p": 100}, "shares_of_the_lowest_empty_state_percent": {"B 2p": 63, "Br 4p": 24, "Cl 3p": 4, "the rest": 9}}, "ground_state": {"method": "r²SCAN+rVV10", "program": "our DFT code", "energy_above_hull_meV_per_atom": 3, "magnetic_order": "none"}, "notes_on_the_results": {"notes": ["Part of B 2p lies far down, among the s bands, which pull its lower mark down to −14.8 eV, and can pull its centre too, which comes out at −6.69 eV, so neither is given as a value."]}, "run_times": {"this_property": ["Our DFT code, r²SCAN+rVV10 single point with density of states (8 atoms, 100 k-points, 900-point k-mesh for the density of states): 24 s on 16 vCPUs (Intel Xeon)."]}}